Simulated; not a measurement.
{"material": "amorphous As₁₂Te₅₀Se₃₈", "nominal_atomic_percent": {"As": 12.0, "Se": 38.0, "Te": 50.0}, "how_its_cells_were_made": "A learned potential (a NEP) cooled 6 melts of about 100 atoms (starting temperature 1200 K) at 0.7 K/ps, under 0.3 GPa, and another, PET-MAD, annealed them. VASP, in r²SCAN+rVV10 without spin, then relaxed each glass's atoms and volume at 0 K. The melts were cooled under a load, which was chosen to bring six trial glasses near their measured densities. So fast a quench leaves more disorder than a real glass has, and the composition may really crystallise or unmix.", "cell": "Number 5 of 6. One cell's values scatter about the glass's.", "atoms_in_the_cell": {"As": 12, "Se": 38, "Te": 50}, "structure": {"method": "A learned potential's quench, last relaxed in r²SCAN+rVV10 by our DFT code.", "cubic_cell_side_angstrom": 14.892, "positions_angstrom": {"As": [[0.13, 11.13, 14.73], [2.48, 6.77, 8.78], [7.37, 3.11, 12.17], [12.3, 3.76, 4.66], [6.66, 14.37, 3.67], [14.02, 7.0, 12.89], [11.8, 1.26, 7.16], [0.42, 5.43, 6.58], [2.76, 9.94, 9.48], [7.64, 2.92, 3.15], [6.5, 6.93, 0.42], [5.99, 7.68, 9.28]], "Se": [[8.12, 12.48, 3.87], [8.13, 7.12, 8.3], [9.73, 2.6, 11.87], [10.11, 14.49, 7.17], [0.84, 5.61, 13.86], [1.2, 13.4, 2.51], [4.49, 6.95, 7.47], [3.41, 6.54, 11.03], [7.28, 3.34, 14.5], [10.66, 11.32, 6.02], [1.76, 4.48, 8.32], [12.29, 7.83, 5.67], [5.57, 5.7, 10.59], [11.74, 6.26, 7.35], [10.62, 4.47, 6.27], [3.2, 14.31, 10.84], [12.89, 2.03, 10.75], [13.31, 10.25, 13.28], [3.19, 8.58, 4.67], [1.78, 9.53, 14.17], [1.45, 12.75, 13.47], [13.54, 14.52, 7.74], [0.13, 7.51, 10.8], [5.06, 13.51, 1.98], [6.54, 0.82, 11.86], [6.08, 8.81, 13.84], [11.95, 1.37, 4.76], [8.2, 0.7, 2.27], [14.2, 3.37, 6.17], [5.15, 5.16, 3.6], [9.87, 9.84, 9.64], [9.83, 3.78, 2.54], [6.83, 13.11, 7.21], [4.34, 6.3, 14.44], [4.07, 11.01, 7.75], [0.96, 2.33, 2.42], [12.06, 5.67, 12.02], [4.21, 10.32, 11.31]], "Te": [[12.93, 14.6, 0.88], [3.29, 2.48, 13.45], [12.08, 6.85, 1.57], [6.52, 11.05, 5.26], [4.36, 14.5, 6.7], [3.46, 4.21, 0.69], [0.67, 11.64, 5.42], [5.74, 10.91, 0.51], [8.61, 13.65, 10.85], [5.76, 0.18, 14.22], [2.53, 9.45, 2.38], [3.36, 12.5, 3.72], [6.37, 3.56, 7.24], [10.09, 8.99, 5.16], [4.55, 0.87, 9.15], [12.87, 13.59, 11.24], [8.27, 4.65, 8.93], [10.0, 8.41, 13.56], [11.73, 12.24, 13.39], [13.76, 10.72, 3.46], [0.02, 14.79, 12.87], [3.46, 2.82, 5.14], [13.81, 10.37, 8.41], [6.81, 6.58, 4.81], [1.25, 9.15, 6.4], [8.31, 9.51, 11.67], [14.41, 5.8, 3.01], [0.75, 11.63, 10.01], [12.91, 4.5, 9.95], [0.66, 7.7, 1.08], [9.89, 10.34, 0.79], [8.12, 12.18, 14.71], [9.48, 1.13, 9.66], [2.26, 5.34, 4.5], [8.48, 5.69, 13.96], [11.01, 1.03, 14.15], [11.71, 12.42, 3.9], [6.62, 8.82, 3.2], [12.67, 8.43, 10.05], [1.09, 3.61, 12.05], [13.43, 2.38, 1.52], [1.7, 0.78, 5.91], [13.4, 2.62, 13.25], [1.99, 0.45, 1.08], [7.99, 2.0, 5.64], [10.61, 12.31, 9.24], [9.69, 6.38, 2.78], [4.65, 12.9, 12.44], [0.63, 1.02, 8.51], [5.98, 11.84, 9.3]]}}, "density": {"method": "The volume that VASP's r²SCAN+rVV10 gave after the learned potential's quench.", "known_error": "It was about 4% under the measured density in 32 chalcogenide glasses and films.", "g_per_cm3": 5.17}, "thermal_conductivity": {"method": "Calculated by the harmonic theory of Allen and Feldman, in r²SCAN+rVV10 without spin, by our plane-wave PAW DFT code. That relaxed the cell's atoms again at its volume, to 0.003 eV/Å, and found its force constants by perturbation theory, at 300 eV and Γ. They were interpolated to 4×4×4 wavevectors. The long-ranged forces of the Born charges are left out in this cell, where the filled and empty levels at that k-point, which may be a defect's, lie within 0.5 eV, and the levels there are smeared by 0.05 eV. A mode's diffusivity sums its couplings to the others by the heat flux, and we gave that sum's delta function a Gaussian's standard deviation of 0.28 meV, which is four spacings of the lower half of the modes. The modes have Bose–Einstein statistics, and the structure is frozen at every temperature. Anharmonicity, the long free paths of sound waves, any electrons' heat and a film's interfaces are left out.", "known_error": "It usually reads low, and it failed its check on changes. For about 35 chalcogenide glasses and films at room temperature, it gave a median of about 0.75 of the measured value, and 0.6 to 1.15 for eight in ten. Most bulk selenides read about 0.7, as did Ge₂Sb₂Te₅, the best-measured film, while one laboratory's films and two Te-rich glasses mostly read high. It followed the changes among bulk Ge–Ga–Se glasses, but among like tellurides it did worse than assuming none. Other temperatures are unchecked, and many such glasses soften or crystallise below 600 K.", "at_300_k_w_per_m_k": 0.131, "along_x_y_and_z_at_300_k_w_per_m_k": [0.126, 0.155, 0.112], "by_temperature_w_per_m_k": {"100 K": 0.124, "150 K": 0.128, "200 K": 0.13, "250 K": 0.13, "300 K": 0.131, "400 K": 0.131, "500 K": 0.131, "600 K": 0.132}}, "run_times": ["r²SCAN+rVV10 relaxation, perturbation theory and Allen–Feldman sums in our DFT code (100 atoms): 3,044 s on 16 vCPUs (AMD EPYC)."]}